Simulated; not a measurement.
{"formula": "C12H13NO5", "space_group": "P-1", "property": "refractive index and optical absorption", "method": {"name": "r²SCAN+rVV10 by independent particles, moved to HSE06's gap, without excitons, local fields, phonons or spin–orbit coupling", "program": "dft", "known_error": "In our tests on three crystals of molecules or rare-gas atoms the refractive index was 6 to 9% too high, partly because their relaxed cells are denser than the measured ones."}, "notes": ["Local fields, which are strong in a molecule or a molecular ion, would lower the index most along its bonds, and can halve the birefringence, though they hardly changed a carbonate's.", "The onsets rest on HSE06's gap, which is too narrow in such crystals, and leave out excitons, which lower a real edge and so take back much of that error, or reverse it. In our two tests, that gap lay 0.3 and 0.4 eV above the measured edge of absorption.", "Coordinates of k are in the reciprocal axes of the conventional cell.", "The remaining notes are on the crystal's structure and ground state.", "In a crystal of molecules, the gap in r²SCAN+rVV10 was typically 35 to 45% narrower than by G₀W₀ in our tests."], "values": {"refractive_index_at_long_wavelengths": 1.76, "electronic_permittivity": 3.1, "refractive_index_at_589_nm": 1.82, "refractive_index_at_589_nm_by_polarisation": {"at 40° from a": 1.51, "at 14° from c": 1.88, "at 52° from a": 2.05}, "birefringence_at_long_wavelengths": 0.45, "birefringence_at_589_nm": 0.541, "abbe_number": 14, "onset_of_direct_absorption_at_1_per_μm_eV": 3.72, "onset_above_band_gap_eV": 0.14, "onset_of_direct_absorption_at_10_per_μm_eV": 3.72, "direct_absorption_at_589_nm_per_μm": 0, "efficiency_of_an_ideal_solar_cell_0.5_μm_thick_by_direct_absorption_percent": 0.5}, "structure": {"cell": {"a": 8.214, "b": 8.511, "c": 8.745, "alpha": 67.7, "beta": 78.88, "gamma": 82.22}, "sites": [["C", "2i", 0.0069, 0.272, 0.1215], ["C", "2i", 0.0195, 0.3043, 0.3837], ["C", "2i", 0.0419, 0.6425, 0.7661], ["C", "2i", 0.1182, 0.1295, 0.1557], ["C", "2i", 0.1325, 0.1615, 0.4209], ["C", "2i", 0.1774, 0.0789, 0.306], ["C", "2i", 0.2098, 0.1081, 0.7092], ["C", "2i", 0.2197, 0.0652, 0.5589], ["C", "2i", 0.269, 0.6438, 0.1993], ["C", "2i", 0.3085, 0.9334, 0.5187], ["C", "2i", 0.4154, 0.7843, 0.6077], ["C", "2i", 0.4319, 0.3128, 0.8874], ["H", "2i", 0.0178, 0.6293, 0.5302], ["H", "2i", 0.0422, 0.6829, 0.9951], ["H", "2i", 0.1291, 0.5319, 0.797], ["H", "2i", 0.1564, 0.064, 0.0686], ["H", "2i", 0.1722, 0.6077, 0.3075], ["H", "2i", 0.242, 0.7745, 0.1184], ["H", "2i", 0.2753, 0.5588, 0.1311], ["H", "2i", 0.3187, 0.3172, 0.8383], ["H", "2i", 0.3577, 0.9048, 0.7978], ["H", "2i", 0.4173, 0.3947, 0.9597], ["H", "2i", 0.4261, 0.6945, 0.3337], ["H", "2i", 0.46, 0.5025, 0.3294], ["H", "2i", 0.4632, 0.1824, 0.9663], ["O", "2i", 0.1252, 0.2333, 0.7229], ["O", "2i", 0.2849, 0.9409, 0.3656], ["O", "2i", 0.2957, 0.0077, 0.8273], ["O", "2i", 0.4397, 0.7659, 0.7519], ["O", "2i", 0.4737, 0.6834, 0.5335], ["N", "2i", 0.4312, 0.6293, 0.254]], "relaxed_in": "r²SCAN+rVV10", "starting_structure": "a measured one from the Crystallography Open Database"}, "ground_state": {"method": "r²SCAN+rVV10", "program": "dft", "energy_above_hull_meV_per_atom": 178, "magnetic_order": "none"}, "notes_on_the_results": {"notes": ["Every transition is moved up by 0.69 eV, which makes the least direct gap 3.72 eV, as in HSE06. The band gap in HSE06 is 3.58 eV, and without phonons nothing is absorbed between the two.", "The transition across r²SCAN+rVV10's least direct gap, at a point near k = (0.21, 0.09, −0.02), is allowed: its Kane energy 2|p|²/m is 1.16 eV, as a mean over polarisations.", "Some polarisation reaches 1 per μm at 3.72 eV, and at 3.99 eV all of them do, a spread of 0.28 eV. The first polarisation lies at 48° from a and the last at 28° from a, 74° apart.", "Up to 11 eV, the mean ε₂, smoothed by 0.1 eV, has 5 peaks, of which the lowest in energy and the most prominent are 3.2 at 3.8 eV, 3.2 at 4.3 eV, 3.9 at 5.8 eV and 2.0 at 7.4 eV."]}, "run_times": {"this_property": ["HSE06 single point with band energies (62 atoms, 3×3×3 k-mesh, bands at 8 k-points): 20 s on 32 vCPUs (AMD EPYC).", "r²SCAN+rVV10 single point with independent-particle optics (62 atoms, 36 k-points, 237 bands, k·p interpolation between the k-points): 59 s on 16 vCPUs (Intel Xeon).", "r²SCAN+rVV10 single point with independent-particle optics (62 atoms, 36 k-points, 1 k-point for the optics, 85 empty bands): 30 s on 16 vCPUs (Intel Xeon).", "Together these used 34 vCPU-minutes."]}}